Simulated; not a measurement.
{"title": "On fluorinated monoclinic ZrO₂(-111), with 18.0 F per nm², one Zr atom takes 2 CF₃COO in exchange for the surface's halide", "sort": "ligand exchange", "process": "A model of a step in thermal atomic layer etching. Materials and reagents are varied systematically, so this pair needn't be a known or workable etch.", "surface": "fluorinated monoclinic ZrO₂(-111), with 18.0 F per nm². The reacting atom is one of the top Zr atoms, chosen for its bonds to F. As prepared it has 5 F and 3 O as neighbours, of which 1 F is terminal. But the starting surface here is a rebuilt form that a search found, 0.85 eV below the prepared one in r²SCAN+rVV10, in which the Zr atom has already come out onto the surface, 6.4 Å from its site, and has 6 F as neighbours. An O and an F have also traded sites 8 Å from that atom, which gives 0.2 eV of that gain.", "notation": "Each energy is that of its equation's right side less the left, so it's negative where energy is released. What isn't in square brackets is a gas.", "series": [{"series": "On fluorides and fluorinated surfaces, a metal atom takes 2 CF₃COO in exchange for the surface's halide", "what_changes": "the surface", "here": "fluorinated monoclinic ZrO₂(-111), with 18.0 F per nm²"}, {"series": "On fluorinated monoclinic ZrO₂(-111), with 18.0 F per nm², one Zr atom takes 2 of an anionic ligand in exchange for the surface's halide", "what_changes": "the ligand", "here": "CF₃COO"}, {"series": "On fluorinated monoclinic ZrO₂(-111), with 18.0 F per nm², one Zr atom takes one CF₃COO after another", "what_changes": "their number", "here": 2}], "method": {"slab": "The slab was cut from the bulk crystal, with 3 trilayers, of which the lowest is held. Some of the top layer's O were each exchanged for two F, at places that were sought with the learned potential PET-MAD and ranked in r²SCAN+rVV10. That layer is an oxyfluoride, with about a quarter of the F below the surface. Its back has the same ending, which is held too. For this record DFT relaxed all but the 48 held atoms of the slab's 132 (Zr₃₆O₄₈F₄₈), in a periodic cell of 11.97 by 12.18 Å at 114° (1.33 nm²) that is 30 Å high.", "dft": "Plane-wave PAW DFT in our DFT code, with a cutoff of 570 eV (around which the plane waves fade out), the Γ point alone, Gaussian smearing of 0.02 eV and a dipole correction. Each gas is one molecule in a box, at the same cutoff. Structures were converged on r²SCAN+rVV10's own forces, to 0.03 eV/Å unless a doubt says otherwise, by our optimiser, in which a learned potential only chooses the next point. Each energy is then a single point with a search for lower electronic states, magnetic ones included. The values in HSE06-D3(BJ), rev-vdW-DF2, RPBE and ωB97M-V are such single points on r²SCAN+rVV10's structures, and not those methods' own minima or saddles. RPBE has no dispersion term, so can put a state that dispersion binds, as it does a large adsorbed molecule, far too high. The values on a finer k-mesh are single points on the same structures.", "search": "Each changed surface was searched with the potential PET-MAD-S 1.6, learned from r²SCAN without spin, with D3(BJ) added, in 432 to 768 relaxations from random starts, short hot dynamics, ligands placed anew and hops of anions. Only forms in which every ligand is whole and bonded to the reacting atom, and no other metal atom has moved by over 1.6 Å, were counted. Those counts include a deeper search, from new starts and with more moves of anions, for the starting surface, the surface with 1 CF₃COO on its Zr atom and 1 F fewer, the surface with 2 CF₃COO on its Zr atom and 2 F fewer and the surface without its Zr atom and 4 F. The prepared surface stays the start unless DFT puts another form over 0.1 eV lower. A further search began from a form of the state before that DFT had relaxed. The vacancy was also searched without the limit on moves, which found nothing over 0.1 eV below the given form. More starts were then made from these states' forms and their relatives' (with other ligands, or more or fewer, on this slab or a like one), and most were first relaxed and ranked with a second learned potential. Such a start led DFT to the given form of [the starting surface], [the surface with 1 CF₃COO on its Zr atom and 1 F fewer], [the surface with 2 CF₃COO on its Zr atom and 2 F fewer] and [the surface without its Zr atom and 4 F]. This record's counts and times leave out that ranking, and the starts that weren't kept. Molecules' shapes and spins were searched with the learned potential OrbMol-v2. DFT relaxed the lowest one or few of each, and its own lowest is given. A lower form may exist."}, "known_errors": ["This sort missed our check against the temperatures at which chlorosilanes and TiCl₄ begin to etch fluoride powders, which tests only an order. Over 17 cases, the energy of an atom's whole removal from one flat face in r²SCAN+rVV10 put 28 of 38 like pairs (74%) in the measured order, where the mark was 75% and chance gives 50%. Those cases rest on seven slabs, and no other ligand or sort of surface was tested.", "A search with twice the effort and another seed led DFT to a form of one of the changed surfaces over 0.1 eV lower in 11 of 46 repeated cases (by up to 1.33 eV). Those repeats were made without any deeper search. On halides, slabs with 1.5 to 2.1 times the atoms changed 12 cases' energies by 0.076 eV on average (2.1% of their mean size), and by at most 0.22. VASP, on the same structures and where it found the same total moments, changed 26 cases' energies by 0.035 eV on average (1.3% of their mean size), and by at most 0.18. A finer k-mesh changed 24 cases' energies by 0.007 eV on average (0.2% of their mean size), and by at most 0.08.", "With two or more ligands on the atom, one search alone can miss a far lower form. ", "Molecules and crystals passed our check of the changes between like cases, against measured or tabulated enthalpies, which include the vibrations that these energies lack. r²SCAN+rVV10's mean errors, with their shares of the enthalpies' mean size, were 0.17 eV (5%) for 19 sublimations of halides, 0.10 eV (9%) for 13 gaseous dimers and adducts, 0.31 eV (33%) for 9 gas reactions that each exchange two to four F for Cl (half of it from InF₃ alone) and 0.33 eV (35%) for 4 reactions that form gaseous acetylacetonates. In the first two groups its values mostly lie above the enthalpies. On r²SCAN+rVV10's structures the four shares were 4, 8, 50 and 52% in HSE06-D3(BJ); 11, 10, 39 and 46% in rev-vdW-DF2; 43, 42, 41 and 53% in RPBE; 4, 5, 35 and 24% in ωB97M-V.", "Energies are electronic ones, extrapolated to no smearing, with no zero-point, thermal or entropy terms and no spin–orbit coupling. They hold for this slab and coverage, and the slab's size wasn't varied for this case.", "These are differences between minima. No barrier was calculated, nor any decomposition of the ligands, and each gas is the one written molecule, though some would condense or form larger ones."], "doubts": ["Some of these results are doubtful; see the notes after them."], "values": [{"quantity": "energy to take up the last ligand from its acid", "definition": "[the surface with 1 CF₃COO on its Zr atom and 1 F fewer] + CF₃COOH → [the surface with 2 CF₃COO on its Zr atom and 2 F fewer] + HF", "eV": {"r²SCAN+rVV10": -0.19, "rev-vdW-DF2": -0.1, "RPBE": 0.36, "ωB97M-V": -0.21, "r²SCAN+rVV10 on a finer k-mesh": -0.18}}, {"quantity": "energy for the atom to leave with its ligands", "definition": "[the surface with 2 CF₃COO on its Zr atom and 2 F fewer] → [the surface without its Zr atom and 4 F] + ZrF₂(CF₃COO)₂", "eV": {"r²SCAN+rVV10": 3.68, "HSE06-D3(BJ)": 3.69, "rev-vdW-DF2": 2.9, "ωB97M-V": 3.85, "r²SCAN+rVV10 on a finer k-mesh": 3.69}}, {"quantity": "energy for the atom to leave as its plain halide", "definition": "[the starting surface] → [the surface without its Zr atom and 4 F] + ZrF₄", "eV": {"r²SCAN+rVV10": 2.66, "HSE06-D3(BJ)": 2.46, "rev-vdW-DF2": 2.09, "RPBE": 0.89, "ωB97M-V": 2.71, "r²SCAN+rVV10 on a finer k-mesh": 2.66}, "agreement": "The 4 methods with dispersion agree on the sign, and span 0.62 eV, or 23% of r²SCAN+rVV10's value. RPBE, without dispersion, has the same sign as r²SCAN+rVV10."}, {"quantity": "energy of the whole removal from this site", "definition": "[the starting surface] + 2 CF₃COOH → [the surface without its Zr atom and 4 F] + ZrF₂(CF₃COO)₂ + 2 HF", "eV": {"r²SCAN+rVV10": 3.09, "HSE06-D3(BJ)": 2.95, "rev-vdW-DF2": 2.66, "RPBE": 1.8, "ωB97M-V": 3.11, "r²SCAN+rVV10 on a finer k-mesh": 3.09}, "agreement": "The 4 methods with dispersion agree on the sign, and span 0.45 eV, or 15% of r²SCAN+rVV10's value. RPBE, without dispersion, has the same sign as r²SCAN+rVV10."}], "notes": ["With 1 CF₃COO, 1 of the surface's own O has changed site. That state's energy includes this, on which the methods can differ much.", "With 1 CF₃COO, the Zr atom has moved 6.7 Å from its place in the rebuilt surface.", "With 2 CF₃COO, 1 of the surface's own O has changed site. That state's energy includes this, on which the methods can differ much.", "With 2 CF₃COO, the Zr atom has moved 6.0 Å from its place in the rebuilt surface."], "states": {"about": "All of these are r²SCAN+rVV10's, unless a key names another method. An atom's number is its place in the cell, and a bonded neighbour is any atom within about 1.3 times the sum of the covalent radii. A slab's gap and edges are those of the whole thin slab at its k-points, surface states and underside included, so they aren't the material's own. Where a molecule has no bound empty level, its LUMO is a state of its box. The dipole is the whole cell's, and is positive where its positive end is on top. Numbers differ from state to state. Positions are those of the reacting atom, its ligands and their bonded neighbours, or of the atoms around a vacancy, with the vacuum along +z.", "each": [{"state": "the starting surface", "formula": "Zr₃₆O₄₈F₄₈", "other_starts_relaxed_by_dft_lie_higher_by_eV": [0.19, 0.33, 0.33, 0.37, 0.37, 0.43, 0.43, 0.85], "bonded_neighbours_Å": {"Zr112": "F128 1.89, F131 1.89, F95 1.90, F124 2.22, F130 2.22, F127 2.24"}, "bonds_that_tie_it_to_the_surface_Å": {"Zr112": [2.22, 2.22, 2.24]}, "bader_charges_e": {"Zr112": 2.82}, "gap_eV": {"r²SCAN+rVV10": 4.6, "HSE06-D3(BJ)": 5.74}, "band_edges_from_the_vacuum_eV": {"r²SCAN+rVV10": {"highest_filled": -9.79, "lowest_empty": -5.18}, "HSE06-D3(BJ)": {"highest_filled": -10.65, "lowest_empty": -4.91}}, "dipole_e_Å": -0.2, "positions_Å": "F95 0.27 -3.77 18.82; Zr112 -0.48 -2.16 18.16; F124 -1.20 -0.70 16.65; F127 0.88 -2.41 16.40; F128 -1.99 -1.82 19.26; F130 -1.85 -3.40 16.92; F131 0.73 -0.84 18.77"}, {"state": "the surface with 1 CF₃COO on its Zr atom and 1 F fewer", "formula": "Zr₃₆C₂O₅₀F₅₀", "other_starts_relaxed_by_dft_lie_higher_by_eV": [0.26, 0.49, 0.49, 0.53, 0.54, 1.11, 1.25, 1.3, 1.3], "bonded_neighbours_Å": {"Zr112": "F101 1.88, F129 1.88, F131 2.06, F125 2.19, F128 2.22, O132 2.12"}, "bonds_that_tie_it_to_the_surface_Å": {"Zr112": [2.06, 2.19, 2.22]}, "ligands'_bonds_to_metal_atoms_Å": ["CF₃COO: O132–Zr112 2.12, O138–Zr107 2.27"], "rise_from_its_starting_place_Å": -0.05, "bader_charges_e": {"Zr112": 2.83, "O132": -1.24, "O138": -1.27, "sum over the ligands": -0.7}, "gap_eV": {"r²SCAN+rVV10": 4.54, "HSE06-D3(BJ)": 5.68}, "dipole_e_Å": -0.01}, {"state": "the surface with 2 CF₃COO on its Zr atom and 2 F fewer", "formula": "Zr₃₆C₄O₅₂F₅₂", "other_starts_relaxed_by_dft_lie_higher_by_eV": [0.05, 0.36, 0.42, 0.42, 0.57, 1.36, 1.42, 1.46, 1.47], "bonded_neighbours_Å": {"Zr111": "F129 1.88, F124 1.89, F127 2.14, F117 2.21, O131 2.10, O138 2.12"}, "bonds_that_tie_it_to_the_surface_Å": {"Zr111": [2.14, 2.21]}, "ligands'_bonds_to_metal_atoms_Å": ["CF₃COO: O131–Zr111 2.10, O137–Zr103 2.16", "CF₃COO: O138–Zr111 2.12, O144–Zr104 2.16"], "rise_from_its_starting_place_Å": -0.25, "bader_charges_e": {"Zr111": 2.82, "O131": -1.27, "O137": -1.26, "O138": -1.26, "O144": -1.26, "sum over the ligands": -1.39}, "gap_eV": {"r²SCAN+rVV10": 4.62, "HSE06-D3(BJ)": 5.77}, "band_edges_from_the_vacuum_eV": {"r²SCAN+rVV10": {"highest_filled": -9.52, "lowest_empty": -4.9}, "HSE06-D3(BJ)": {"highest_filled": -10.42, "lowest_empty": -4.65}}, "dipole_e_Å": 0.02, "positions_Å": "Zr103 4.56 3.47 14.72; Zr104 -1.29 7.02 14.68; Zr111 1.05 3.59 17.91; F117 0.81 2.51 15.99; F124 1.72 4.56 19.38; F127 1.93 4.85 16.42; F129 -0.13 2.31 18.61; O131 2.90 2.60 17.90; C132 4.15 2.71 17.82; C133 4.97 2.28 19.06; F134 6.20 1.91 18.73; F135 4.37 1.29 19.71; F136 5.03 3.35 19.87; O137 4.77 3.21 16.86; O138 -0.44 5.08 17.66; C139 -0.52 6.33 17.72; C140 -0.42 7.03 19.10; F141 -1.29 8.03 19.18; F142 -0.65 6.17 20.09; F143 0.82 7.52 19.23; O144 -0.66 7.10 16.75"}, {"state": "CF₃COOH", "formula": "C₂HO₂F₃", "bonded_neighbours_Å": {"H1": "O2 0.97"}, "bader_charges_e": {"H1": 0.61, "O8": -1.18}}, {"state": "HF", "formula": "HF", "bonded_neighbours_Å": {"H1": "F2 0.92"}, "bader_charges_e": {"H1": 0.72, "F2": -0.72}}, {"state": "the surface without its Zr atom and 4 F", "formula": "Zr₃₅O₄₈F₄₄", "other_starts_relaxed_by_dft_lie_higher_by_eV": [0.06, 0.09, 0.1, 0.12, 0.15, 1.17, 1.21, 1.3, 1.33, 1.37], "bonded_neighbours_Å": {"F123": "Zr105 1.89", "F126": "Zr111 1.89", "F121": "Zr102 1.89", "Zr105": "F123 1.89, F99 2.23, O92 2.12, O109 2.15, O89 2.19, O86 2.23, O79 2.25", "F124": "Zr106 1.90", "Zr112": "F127 1.88, F117 2.12, F100 2.24, F114 2.41, O85 2.06, O109 2.15, O89 2.16", "Zr106": "F124 1.90, F119 2.19, O88 2.11, O108 2.13, O85 2.16, O91 2.25, O80 2.30"}, "gap_eV": {"r²SCAN+rVV10": 4.55, "HSE06-D3(BJ)": 5.69}, "dipole_e_Å": 0.01, "positions_Å": "Zr105 8.45 9.46 14.56; Zr106 14.61 13.20 14.60; Zr112 11.37 10.92 15.24; F121 5.50 10.90 16.69; F123 8.24 9.57 16.44; F124 14.81 12.93 16.47; F126 4.81 7.33 17.01"}, {"state": "ZrF₂(CF₃COO)₂", "formula": "ZrC₄O₄F₈", "other_starts_relaxed_by_dft_lie_higher_by_eV": [0.05], "bonded_neighbours_Å": {"Zr1": "F2 1.89, F3 1.89, O11 2.15, O10 2.15, O17 2.31, O4 2.31, C12 2.56, C5 2.56"}, "bader_charges_e": {"Zr1": 2.75, "F2": -0.67, "F3": -0.67, "O4": -1.22, "O10": -1.21, "O11": -1.21, "O17": -1.22}, "homo_lumo_gap_eV": {"r²SCAN+rVV10": 5.47, "HSE06-D3(BJ)": 6.87}, "positions_Å": "Zr1 7.77 8.15 11.08; F2 8.54 6.55 11.71; F3 6.23 8.41 12.15; O4 7.79 10.36 10.41; C5 8.78 10.50 11.15; C6 9.49 11.86 11.29; F7 10.77 11.73 10.96; F8 8.93 12.77 10.50; F9 9.41 12.28 12.56; O10 9.24 9.53 11.84; O11 6.79 7.64 9.24; C12 7.86 7.75 8.56; C13 7.77 7.48 7.04; F14 7.36 6.23 6.83; F15 8.95 7.66 6.45; F16 6.89 8.32 6.49; O17 8.94 8.05 9.10"}, {"state": "ZrF₄", "formula": "ZrF₄", "bonded_neighbours_Å": {"Zr1": "F5 1.90, F3 1.90, F2 1.90, F4 1.90"}, "bader_charges_e": {"Zr1": 2.75, "F5": -0.69}}]}, "notes_on_the_results": {"doubts": ["In the surface with 1 CF₃COO on its Zr atom and 1 F fewer, 5 atoms that lay over 6 Å from the site have moved by over 0.9 Å, so its energy includes a wider rearrangement, and may depend on the cell.", "In the surface with 2 CF₃COO on its Zr atom and 2 F fewer, 5 atoms that lay over 6 Å from the site have moved by over 0.9 Å, so its energy includes a wider rearrangement, and may depend on the cell."]}, "run_times": ["r²SCAN+rVV10 relaxation in our DFT code, with the learned potential PET-MAD choosing the steps, 50 runs (127 to 144 atoms): 41 to 914 s each on 16 vCPUs (AMD EPYC, AMD EPYC 9755, Intel Xeon).", "r²SCAN+rVV10 single point in our DFT code, with a search for lower electronic states, 55 runs (127 to 144 atoms): 79 to 847 s each on 16 vCPUs (AMD EPYC, AMD EPYC 9755, Intel Xeon, Intel Xeon 6975P-C, Intel Xeon Platinum 8259CL, Intel Xeon Platinum 8488C).", "search for low forms with the learned potential PET-MAD and D3(BJ), 12 runs (127 to 144 atoms): 1,251 to 5,855 s each on 16 vCPUs (AMD EPYC, Intel Xeon).", "search for low forms with the learned potential PET-MAD and D3(BJ), 2 runs (132 atoms): 2,909 to 4,368 s each on 32 vCPUs (AMD EPYC, Intel Xeon).", "rev-vdW-DF2 single point in our DFT code, with a search for lower electronic states, 5 runs (127 to 144 atoms): 92 to 159 s each on 16 vCPUs (AMD EPYC 9755).", "RPBE single point in our DFT code, with a search for lower electronic states, 5 runs (127 to 144 atoms): 79 to 131 s each on 16 vCPUs (AMD EPYC 9755).", "HSE06-D3(BJ) single point in our DFT code, with a search for lower electronic states, 5 runs (127 to 144 atoms): 18 to 26 s each on one H100.", "ωB97M-V single point in our DFT code, with a search for lower electronic states, 5 runs (127 to 144 atoms): 46 to 55 s each on one H100.", "search for a molecule's low forms with the learned potential OrbMol-v2, 4 runs (2 to 17 atoms): 13 to 51 s each on 8 vCPUs (AMD EPYC, Intel Xeon).", "r²SCAN+rVV10 relaxation of a molecule in our DFT code, with the learned potential OrbMol-v2 choosing the steps, 5 runs (2 to 17 atoms): 12 to 126 s each on 16 vCPUs (AMD EPYC, Intel Xeon).", "r²SCAN+rVV10 single point of a molecule in our DFT code, with a search for lower electronic states, 6 runs (2 to 8 atoms): 27 to 68 s each on 8 vCPUs (AMD EPYC).", "rev-vdW-DF2 single point of a molecule in our DFT code, with a search for lower electronic states, 3 runs (2 to 8 atoms): 18 to 27 s each on 8 vCPUs (AMD EPYC).", "RPBE single point of a molecule in our DFT code, with a search for lower electronic states, 3 runs (2 to 8 atoms): 9 to 14 s each on 8 vCPUs (AMD EPYC).", "HSE06-D3(BJ) single point of a molecule in our DFT code, with a search for lower electronic states, 2 runs (5 to 8 atoms): 12 to 15 s each on one H200.", "ωB97M-V single point of a molecule in our DFT code, with a search for lower electronic states, 2 runs (5 to 8 atoms): 14 to 19 s each on one H200.", "HSE06-D3(BJ) single point of a molecule in our DFT code, with a search for lower electronic states (2 atoms): 19 s on 8 vCPUs (AMD EPYC).", "ωB97M-V single point of a molecule in our DFT code, with a search for lower electronic states (2 atoms): 66 s on 8 vCPUs (AMD EPYC).", "r²SCAN+rVV10 single point of a molecule in our DFT code, with a search for lower electronic states, 3 runs (17 atoms): 58 to 115 s each on 16 vCPUs (AMD EPYC, Intel Xeon).", "rev-vdW-DF2 single point of a molecule in our DFT code, with a search for lower electronic states (17 atoms): 137 s on 16 vCPUs (Intel Xeon).", "RPBE single point of a molecule in our DFT code, with a search for lower electronic states (17 atoms): 22 s on 16 vCPUs (Intel Xeon).", "HSE06-D3(BJ) single point of a molecule in our DFT code, with a search for lower electronic states (17 atoms): 118 s on 16 vCPUs (Intel Xeon).", "ωB97M-V single point of a molecule in our DFT code, with a search for lower electronic states (17 atoms): 363 s on 16 vCPUs (Intel Xeon)."]}